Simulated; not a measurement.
{"formula": "PbTe", "space_group": "Fm-3m", "property": "a first look at the mean thermal expansion and, from orthorhombic up, each axis's", "method": {"name": "quasi-harmonic phonons in a learned potential, starting from the crystal as relaxed in r²SCAN+rVV10", "program": "the learned potential PET-OMAD", "settings": {"potential": "PET-OMAD"}, "run_in": "PET-OMAD", "by_quantity": ["bulk modulus: PET-OMAD, Reuss's bound at 300 K, on a structure that the potential relaxed and DFT didn't", "Grüneisen parameter, linear thermal expansion: PET-OMAD, quasi-harmonic to first order, on a structure that the potential relaxed and DFT didn't, at 300 K", "heat capacity: PET-OMAD, quasi-harmonic to first order, at constant pressure, on a structure that the potential relaxed and DFT didn't, at 300 K"], "in_general": "The potential, not DFT, relaxes the crystal, whose phonons are calculated with it pulled and pushed. Grüneisen's relation gives the expansion, at the volume of 0 K. A potential's phonons can change erratically with strain. Which axis expands most is often wrong. The potential gives the forces and stresses. Our own scripts relax the crystal and take its compliance and force constants by finite differences, phonopy interpolates those, and the scripts sum over the modes.", "caveats": ["This first-order formula was chosen here over the full quasi-harmonic one because it matched measured expansions better, and this crystal may have been among those compared."]}, "structure": {"cell": {"a": 6.492}, "sites": [["Pb", "4a", 0, 0, 0], ["Te", "4b", 0.5, 0.5, 0.5]], "relaxed_in": "r²SCAN+rVV10", "starting_structure": "a measured one from the Crystallography Open Database"}, "values": {"mean_linear_thermal_expansion_at_300_K_by_a_learned_potential_in_10⁻⁶/K": 18.6, "mean_linear_thermal_expansion_from_300_to_1000_K_by_a_learned_potential_in_10⁻⁶/K": null, "mean_Grüneisen_parameter_at_300_K_by_a_learned_potential": 1.89, "thermal_pressure_coefficient_at_300_K_by_a_learned_potential_in_MPa/K": 2.31, "Reuss_bulk_modulus_at_300_K_by_a_learned_potential_in_GPa": "37.5 (and 42.4 at 0 K without vibrations)", "heat_capacity_at_constant_pressure_at_300_K_by_a_learned_potential_in_J/(K·mol_of_atoms)": 25.5, "thermal_expansion_along_a_at_300_K_by_a_learned_potential_in_10⁻⁶/K": 18.6, "thermal_expansion_along_b_at_300_K_by_a_learned_potential_in_10⁻⁶/K": 18.6, "thermal_expansion_along_c_at_300_K_by_a_learned_potential_in_10⁻⁶/K": 18.6}, "notes_on_the_results": {"notes": ["Thermal expansion, quasi-harmonic to first order, in the learned potential PET-OMAD, which learned PBEsol. The potential itself relaxed the crystal, to 33.37 Å³ per atom, and every value here is for that structure, which DFT didn't relax. The phonons are on a dense mesh, with the crystal pulled and pushed a little. It leaves out electrons, spins, defects, melting and other changes of phase, and any anharmonicity beyond the modes' shift with strain.", "At 300 K the mean linear coefficient is 18.6 × 10⁻⁶/K. The mean coefficient is 17.0 at 100 K, 18.3 at 200 K, 18.7 at 400 K, 18.7 at 500 K and 18.7 at 700 K. By 1000 K its mean length has changed by over 1.7%, beyond which this first-order theory isn't trusted. At face value, and if the crystal stays solid, it gives an average of 18.7 from 300 to 1000 K, which isn't counted as a result. The modes and the stiffness are kept as at 0 K, so a real crystal's coefficient usually rises further when hot.", "At 300 K the coefficient is the mean Grüneisen parameter, 1.89, times the heat capacity, 1.22 J/(K cm³), over three times the bulk modulus, 41.5 GPa by Reuss's bound, all at the volume that zero-point motion gives at 0 K. The first two multiply to the thermal pressure coefficient, by which the pressure rises at fixed volume: 2.31 MPa/K.", "The lowest third of the modes, at 35 cm⁻¹ on average and with 80% of their kinetic energy on Pb, have a Grüneisen parameter of 0.78, and add 2.6 × 10⁻⁶/K to the mean coefficient. For the middle third (67 cm⁻¹, 54% on Pb) those are 2.94 and 9.6, and for the highest (97 cm⁻¹, 84% on Te) 1.96 and 6.4.", "Zero-point motion changes the static crystal's volume by +0.30%, and warming to 300 K by a further +1.42%. That takes the bulk modulus from the static crystal's 42.4 GPa to 37.5. The heat capacity at 300 K is 24.7 J/(K·mol of atoms) at constant volume, and 25.5 at constant pressure."]}, "run_times": {"this_calculation": ["The learned potential PET-OMAD, relaxation (2 atoms): 8 s on 4 vCPUs (AMD EPYC).", "The learned potential PET-OMAD, relaxation, and quasi-harmonic phonons in supercells (2-atom unit cell): 22 s on 4 vCPUs (Intel Xeon).", "Together these used 2.0 vCPU-minutes."]}}